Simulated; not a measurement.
{"formula": "Ca3Pt8Bi", "space_group": "R3m", "property": "optical response and colour of a metal", "method": {"name": "r²SCAN", "program": "dft", "known_error": "In our tests on 21 metals, its reflectance near 633 nm missed the measured one by 4 percentage points in the median, but by 19 to 28 in copper, TiN and AuAl₂, and in an earlier test by 38 in VN."}, "notes": ["The spectrum is that of independent particles, without local fields or spin–orbit coupling. The free electrons' damping isn't calculated, but taken as 0.1 eV. The transitions between bands are smeared by 0.1 eV, and their lifetimes, which would smooth peaks and dips, are left out.", "A reflectance is a flat surface's at normal incidence, and the colour is that of its mirror reflection in daylight. They and ε are means over polarisations. The film is free-standing and has that mean ε, and the sunlight is AM1.5G. The sphere is far smaller than the wavelength, and a value for a range is a mean over photon energy.", "The lowest plasmon is taken as the first energy at which ε₁ rises through zero with an ε₂ under 2, or under 5 if that zero is sharp. The strongest peak of energy loss can lie far higher. Over 8 eV ε₁ often grazes zero, so the plasmon can be many eV wide, and another zero could have counted. Its energy hasn't been tested against measurement."], "values": {"unscreened_plasma_energy_of_free_electrons_eV": 3.35, "least_unscreened_plasma_energy_over_polarisations_eV": 2.88, "polarisation_of_plasmon_and_onset": "across c", "lowest_plasmon_eV": 11.68, "interband_onset_eV": null, "reflectance_percent": {"450 nm": 54, "550 nm": 56, "633 nm": 55, "650 nm": 55}, "permittivity_at_633_nm": {"ε1": -0.32, "ε2": 22}, "interband_ε2": {"0.5 eV": 86, "0.75 eV": 66, "1 eV": 38, "1.25 eV": 27, "1.5 eV": 23, "2 eV": 21, "3 eV": 14, "5 eV": 6.7}, "plasmonic_quality_−ε1/ε2_at_633_nm": 0.02, "colour_CIELAB": {"L*": 79, "a*": 0, "b*": 1, "C*": 1}, "sunlight_absorbed_by_an_opaque_piece_percent": 40, "daylight_through_a_10_nm_film_percent": 22, "width_of_hyperbolic_range_eV": 0.0, "absorption_of_a_small_sphere_in_water_um2_per_um3": {"400 to 700 nm": 15, "700 to 1350 nm": 5.4}, "mean_interband_ε2_from_800_to_2500_nm": 44}, "structure": {"cell": {"a": 5.423, "c": 26.603}, "sites": [["Ca", "3a", 0, 0, 0], ["Ca", "3a", 0, 0, 0.1278], ["Ca", "3a", 0, 0, 0.5079], ["Pt", "3a", 0, 0, 0.3133], ["Pt", "3a", 0, 0, 0.8144], ["Pt", "9b", 0.1652, 0.8348, 0.3995], ["Pt", "9b", 0.1666, 0.8334, 0.8963], ["Bi", "3a", 0, 0, 0.6382]], "relaxed_in": "r²SCAN", "starting_structure": "a calculated one from the Alexandria database"}, "ground_state": {"method": "r²SCAN", "program": "dft", "energy_above_hull_meV_per_atom": 35, "magnetic_order": "none"}, "notes_on_the_results": {"notes": ["The free electrons' plasma energy is 3.35 eV (3.6 across c and 2.9 along c). The plasmon is given for light polarised across c, where the crystal conducts best. That polarisation's ε₁ first rises through zero at 9.87 eV, but with an ε₂ of 2.3 that is too damped to count as a plasmon. With such a loss a zero counts only if its width is under a fifth of its energy, and this one's width is more than that energy. The lowest zero that is sharp, or has little loss, is the plasmon at 11.68 eV.", "For light polarised across c, the ε₂ of the transitions between bands is already over 1 at 0.3 eV, the lowest energy that is looked at, so no onset is given. A clear window, in which it stays under 1 just above the plasmon, is looked for only where the plasmon lies under 5 eV.", "The absorption of a small sphere of it in water has no strong, clear peak between 0.5 and 5 eV, but rises to 75 μm² per μm³ by 5 eV. The sphere's plasmon needs ε₁ near −3.5 and a small ε₂.", "From 2.08 eV to 2.69 eV, ε₁ is negative for one polarisation and positive for another, and that is the widest of several such stretches. But to count as hyperbolic it has to be larger in size than ε₂ in both, and no such range is 0.05 eV wide. Within that stretch it comes nearest at 2.36 eV, where ε is −3.7 + 18i across c and 0.41 + 19i along c."]}, "run_times": {"this_property": ["r²SCAN single point with independent-particle optics (12 atoms, 256 k-points, 217 bands, k·p interpolation between the k-points): 2.3 min on 4 vCPUs (AMD EPYC)."]}}